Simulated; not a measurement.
{"formula": "BiVO4", "space_group": "Pbcn", "property": "point defect", "of": {"defect": "F on O's site", "site": ["O", "8d", 0.1467, 0.3076, 0.0436]}, "method": {"name": "HSE06 supercell at one k-point, with the atoms held where r²SCAN left them after a search in PBEsol, and corrected for its size", "program": "VASP 6.6.1, with our DFT code for the band gap and the permittivities, and pydefect 0.10.1 for the correction", "known_error": "Twenty donors' levels were 0.13 eV from measured ones on average, but the eight deeper than 0.1 eV were 0.3 off and the worst 1.2."}, "notes": ["Only the nearest neighbours are listed, so longer bonds may be left out.", "In such a compound of Bi and V, HSE06's gap may be too wide as well as too narrow, and the levels' depths err with it.", "The remaining notes are on the crystal's structure and ground state.", "A real form can lie above another if it is made at high pressure or temperature. DFT can also misrank two forms, as r²SCAN puts rutile above anatase, and hcp Co above bcc.", "With spin–orbit coupling a gap in r²SCAN is usually too narrow, so it needn't be nearer the real one than the gap without."], "caution": "Some of these results are doubtful; see the notes after them.", "values": {"host_band_gap_eV": 3.73, "stable_charges": [1, 0], "transition_levels": [{"charges": "+1/0", "above_valence_band_eV": 2.17, "below_conduction_band_eV": 1.56}]}, "structure": {"cell": {"a": 5.023, "b": 11.979, "c": 5.307}, "sites": [["Bi", "4c", 0, 0.1148, 0.25], ["V", "4c", 0, 0.3935, 0.25], ["O", "8d", 0.1467, 0.3076, 0.0436], ["O", "8d", 0.2442, 0.0343, 0.9154]], "relaxed_in": "r²SCAN", "starting_structure": "a measured one from the Crystallography Open Database"}, "ground_state": {"method": "r²SCAN", "program": "our DFT code", "energy_above_hull_meV_per_atom": 8, "magnetic_order": "none"}, "notes_on_the_results": {"notes": ["Charges from +1 to −1 were calculated, in a supercell of 96 atoms whose images lie 10.6 Å apart. There, at one mean-value k-point, away from Γ, VASP relaxed ten defect structures with PBEsol, and then, with r²SCAN, the best at each charge that the defect held. A relaxation stops, often at its first step in the second functional, once it is predicted to gain under 4 meV more in the first or 8 meV in the second, and that gain is counted. One that runs out of steps may have up to 50 meV left. The size correction (after Kumagai and Oba) uses a static permittivity taken as 34 to 189 by axis. In our DFT code's perturbation theory with r²SCAN a polar vibration is too near zero in frequency to fix the permittivity, and that vibration is taken as real and very soft. Of two sites it is on the one that is lowest at a charge of +1, by 0.16 eV in PBEsol. Its other charges were started only there, and on another site its levels may differ.", "VASP then ran HSE06 on two of the defect's structures and on the perfect cell, with the atoms held. Those are the states that were stable in r²SCAN or might become so, and the hybrid hasn't tested any other charge. The valence-band top is the perfect cell's highest level, moved by r²SCAN's step from its k-point to the true top, and the gap of 3.7 eV is HSE06's by our DFT code. These values leave out spin–orbit coupling, which narrows the ground state's gap by 0.16 eV.", "As the Fermi level rises through the gap, the defect's charge goes from +1 to 0. (+1/0) lies 2.17 eV above the valence-band top and 1.56 eV below the conduction-band bottom. No negative state was found to be stable in the gap.", "Counting from the valence-band top, the study from r²SCAN's energies, in the same gap, has (+1/0) at 2.55 eV.", "At a charge of +1, it has 1 V at 1.87 Å, where O had 1 V at 1.67 Å. At a charge of 0, with one unpaired electron and 89% of the atoms' spin on one V, it has 1 V at 1.94 Å, where O had 1 V at 1.67 Å.", "At a charge of −1 the extra electrons spread widely from each of the search's usual starting structures that settled in PBEsol, whose conduction band lies too low. So three distorted starting structures were relaxed again at a k-point where that band lies 0.09 eV higher. None gave a settled structure with those electrons localised in the gap. A DX centre isn't ruled out.", "The remaining notes are on the crystal's structure and ground state.", "The crystal lies 8 meV per atom above another structure of this formula, one from the Materials Project in space group I4_1/a.", "Without spin–orbit coupling, a wide gap in r²SCAN of an oxide of Bi is typically within about 10% of the measured edge of absorption."]}, "run_times": {"this_property": ["Our DFT code, r²SCAN single point (24 atoms, 32 k-points): 13 s on 4 vCPUs (Intel Xeon 6975P-C).", "Our DFT code, HSE06 single point with band energies (24 atoms, 36 k-points, bands at 6 k-points): 3.5 min on 16 vCPUs (AMD EPYC).", "Our DFT code, r²SCAN single point with band energies (24 atoms, 64 k-points, bands at 4 k-points): 14 s on 4 vCPUs (AMD EPYC 9R45).", "Our DFT code, r²SCAN DFPT Γ-point phonons, permittivity and Born charges with their ground state (24 atoms, 48 k-points, further k-points of its own for the field's response): 6.5 min on 16 vCPUs (Intel Xeon).", "Our DFT code, r²SCAN DFPT Γ-point phonons with their ground state (24 atoms, 192 k-points): 4.4 min on 16 vCPUs (Intel Xeon).", "pydefect, finite-size charge corrections, 11 runs: 2 to 3 s each on 4 vCPUs (AMD EPYC), summing to 25 s.", "Its runs, timed or not, include those on the perfect crystal, and the semilocal search for the defect's structures."]}}